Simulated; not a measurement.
{"formula": "Sr2RuGa6", "space_group": "P-3m1", "property": "orbital make-up of the electronic states", "method": {"name": "r²SCAN, with Löwdin's projections of the states", "program": "our DFT code", "known_error": "In our tests on 61 crystals, our DFT code and VASP agreed within 0.05 eV on a centre and 1 point on a share nine times in ten, but another choice of orbitals often changes a share by 10 to 60% of itself, and typically moves a centre by 0.1 eV, or by 0.3 for an early metal's d and 0.7 for a metal's p."}, "notes": ["Our DFT code projects the states on free atoms' orbitals, made orthogonal by Löwdin's method, and our own script averages over energy, so counts and shares are approximate.", "A shell's centre is the mean energy of the middle 80% of its filled states, over all its element's atoms, and its marks are the means around their 10% and 90% points. Its count includes its share of the bonds, so a formally empty shell has one too.", "Energies are from the Fermi level, and states are counted down to −12 eV, or −17 for Ga 4s and Ga 4p. A shell may have gaps between its marks, so its centre is a mean and needn't be a level. Weight in a distant band can pull a mark far out, and the centre too.", "Densities of states are of both spins, and are converged to about 5%, except beside narrow peaks and in dips. Those at the Fermi level are averaged over about 0.1 eV, so beside a steep edge they take in its tail.", "The rest of the states lies in shells that aren't named, such as most elements' outer s, or in no orbital, as between the atoms. Most metals' empty p shells aren't projected on, so their neighbours' counts and shares take in part of that weight.", "The empty d shell of Sr is projected on for the shares, and not for the counts.", "The d shell of Sr is wide enough to take in part of the neighbours' states, so its weight at the Fermi level can be too high."], "values": {"filled_shells": {"Ru 4d": {"electrons_per_atom": 7.6, "centre_eV": -1.95, "lower_mark_eV": -3.9, "upper_mark_eV": -0.6}, "Ga 4s": {"electrons_per_atom": 1.2, "centre_eV": -6.0, "lower_mark_eV": -9.3, "upper_mark_eV": -2.5}, "Ga 4p": {"electrons_per_atom": 2.2, "centre_eV": -2.87, "lower_mark_eV": -7.5, "upper_mark_eV": -0.5}}, "states_at_the_fermi_level_per_eV_per_atom": 0.31, "mean_states_per_eV_per_atom_in_ranges_from_the_fermi_level": {"−1.5 to 0 eV": 0.51, "−0.3 to 0 eV": 0.39, "0 to 0.3 eV": 0.33, "0 to 1.5 eV": 0.44}, "shares_at_the_fermi_level_percent": {"Ga 4p": 53, "Ru 4d": 26, "Sr 4d": 11, "Ga 4s": 6, "the rest": 4}, "states_at_the_fermi_level_per_eV_per_atom_of_its_element": {"Sr 4d": 0.15, "Ru 4d": 0.7, "Ga 4s": 0.029, "Ga 4p": 0.24}}, "structure": {"cell": {"a": 6.019, "c": 5.84}, "sites": [["Sr", "2d", "1/3", "2/3", 0.1586], ["Ru", "1a", 0, 0, 0], ["Ga", "6i", 0.1655, 0.8345, 0.6753]], "relaxed_in": "r²SCAN", "starting_structure": "a calculated one from the Alexandria database"}, "ground_state": {"method": "r²SCAN", "program": "our DFT code", "energy_above_hull_meV_per_atom": 147, "magnetic_order": "none"}, "notes_on_the_results": {"notes": ["Within 1.5 eV of the Fermi level the density of states, per eV and atom and averaged over about 0.1 eV, is highest (0.63) at −0.65 eV. Within 1.5 eV of the Fermi level it is lowest (0.26) at the upper end of that range."]}, "run_times": {"this_property": ["Our DFT code, r²SCAN single point with density of states, 2 runs (9 atoms, 294 k-points, 1,859-point k-mesh for the density of states): 19 to 42 s each on 16 vCPUs (Intel Xeon).", "Of these, the runs added for the analysis of the shells (methods run: r²SCAN) used 5.1 vCPU-minutes.", "Of these, the runs added for the analysis of the Fermi level (methods run: r²SCAN) used 11 vCPU-minutes.", "A calculation may also rest on runs that weren't added for it."]}}